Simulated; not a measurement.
{"formula": "Ba4AuI2Br", "space_group": "P2/m", "property": "magnetic ground state among collinear orders", "method": {"name": "r²SCAN+rVV10", "program": "dft", "known_error": "On oxides and halides that come out as metals without a U in our tests, it told rightly whether a magnet has a net moment or is an antiferromagnet in 25 of 44, and gave moments to 32 of 38 that have no magnetic order. Its competing phases and elements may have used any of our builds. Put on one zero, their energies agreed within 0.13 meV per atom in nine of ten, but about one magnetic run in fifty ended in another state."}, "notes": ["The moments are spins alone, and a site's is that within a sphere whose radius is about 0.4 of its atom's shortest bond.", "A label such as Ba1 counts that element's sites, in the structure's order.", "The values leave out spin–orbit coupling.", "Without a U, r²SCAN+rVV10 can turn an insulating oxide or halide with moments into a metal.", "r²SCAN+rVV10 can give a metal moments that are too large, or that the real one lacks, and can choose the wrong order."], "caution": "Some of these results are doubtful; see the notes after them.", "structure": {"cell": {"a": 8.333, "b": 4.682, "c": 8.698, "beta": 107.68}, "sites": [["Ba", "2m", 0.246, 0, 0.7747], ["Ba", "2n", 0.226, 0.5, 0.216], ["Au", "1a", 0, 0, 0], ["I", "1f", 0, 0.5, 0.5], ["I", "1g", 0.5, 0, 0.5], ["Br", "1e", 0.5, 0.5, 0]], "relaxed_in": "r²SCAN+rVV10", "starting_structure": "a calculated one from the Alexandria database"}, "values": {"magnetic_order": "antiferromagnetic", "kind_of_order_is_decided_in_this_method": true, "net_moment_μB_per_formula_unit": 0.0, "site_moments_μB": {"Ba1": [0.09, -0.09], "Au": [0.13, -0.13]}, "list_of_orders": [{"order": "the ground state's order", "energy_meV_per_magnetic_atom": -48}, {"order": "parallel spins", "energy_meV_per_magnetic_atom": 0}, {"order": "no moments", "energy_meV_per_magnetic_atom": 38}]}, "ground_state": {"method": "r²SCAN+rVV10", "program": "dft", "energy_above_hull_meV_per_atom": 28}, "notes_on_the_results": {"notes": ["By their coarse meshes of k-points, the list's energies can be several meV off.", "Spins are opposed in all of the Au–Au pairs at 4.68 Å. The spins form alternating (110) layers, 4.0 Å apart.", "This is the lowest state found from six collinear starts. The list's distances and energies, per Au, are from rougher runs with fewer k-points, on the structure relaxed from parallel spins. With the two compared states relaxed and with the full k-points, this state lies 58 meV per Au below parallel spins. Most of the moment lies outside the spheres of the atoms that count as magnetic, so these energies aren't couplings between those atoms' spins. The list leaves out further states, from −34 up."]}}